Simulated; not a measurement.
{"formula": "InN", "space_group": "P6_3mc", "property": "relaxed structure and ground state", "method": {"name": "RPBE", "program": "dft", "in_general": "The crystal is relaxed with density functional theory in a plane-wave PAW code, using RPBE, a GGA functional, with spin. DFT starts from a learned potential's guess (PET-MAD or PET-OMat) where that lies near the starting structure, and from the starting structure too where the guess goes far. A few collinear magnetic orders are tried wherever a moment survives, and the relaxation keeps the starting symmetry unless such an order lowers it. All this is at 0 K, for perfectly ordered crystals, without zero-point energy, spin–orbit coupling, a Hubbard U or long-range dispersion forces."}, "values": {"volume_Å3_per_atom": 16.47, "density_g_per_cm3": 6.49, "formation_energy_eV_per_atom": 0.241, "band_gap_eV": 0.0, "magnetic_order": "none"}, "structure": {"cell": {"a": 3.611, "c": 5.836}, "sites": [["In", "2b", "1/3", "2/3", 0], ["N", "2b", "1/3", "2/3", 0.3788]], "relaxed_in": "RPBE", "starting_structure": "a measured one from the Crystallography Open Database", "before_relaxation": {"space_group": "P6_3mc", "cell": {"a": 3.533, "c": 5.693}, "sites": [["In", "2b", "1/3", "2/3", 0], ["N", "2b", "1/3", "2/3", 0.375]]}}, "measured": ["Measured at an unlisted temperature: a = 3.533 Å and c = 5.693 Å (Juza and Hahn, Zeitschrift für anorganische und allgemeine Chemie, 1938; COD 1010169). Cells that old were often given in kX units, and so may be 0.2% too short. The relaxed volume is 7.1% larger. In the measured cell, the relaxed fractional coordinates put every atom within 0.02 Å of its measured place."], "notes_on_the_results": {"notes": ["Relaxed InN: space group P6_3mc, 4 atoms in the primitive cell, 16.47 Å³ per atom, 6.49 g/cm³", "Neighbours: In has 4 N (3 at 2.20 and 1 at 2.21 Å) [InN₄ tetrahedron]. N has 4 In (3 at 2.20 and 1 at 2.21 Å). The shortest In–In distance is 3.59 Å.", "Formation energy: 0.241 eV per atom, from tetragonal In (space group I4/mmm) and N₂ molecules.", "Magnetism: no moments survive from a start with parallel spins.", "Band gap (RPBE): none, or under 0.05 eV, as the valence and conduction bands touch or nearly do. The density of states at the Fermi level, averaged over about 0.1 eV, is under 0.02 per eV per atom."]}, "run_times": {"this_calculation": ["RPBE single point, 3 runs (4 atoms): from 2 s (600 k-points, light settings) to 5 s (600 k-points, spin-polarised, light settings) on 4 vCPUs (Intel Xeon), summing to 10 s.", "RPBE relaxation, 2 runs (4 atoms, 4 steps): 9 s (847 k-points) and 31 s (3,888 k-points) on 4 vCPUs (Intel Xeon).", "RPBE single point with band energies, 3 runs (4 atoms, 847 k-points): from 2 s (bands at 3 k-points) to 15 s (bands at 236 k-points) on 4 vCPUs (Intel Xeon), summing to 31 s.", "Together these used 5.4 vCPU-minutes."]}}